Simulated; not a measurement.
{"formula": "CsNaAu2", "space_group": "Pnma", "property": "electric field gradients and quadrupole couplings", "method": {"name": "r²SCAN", "program": "dft", "known_error": "These runs use's own PAW data, which differ from the ground state's."}, "notes": ["The gradients are for atoms at rest. Vzz is the tensor's principal value of largest size. A coupling is the size of eQVzz/h, for the isotope's tabulated quadrupole moment Q (Stone, IAEA, INDC(NDS)-0833, 2021). A site's number counts its element's sites in the structure's order.", "Spin–orbit coupling is left out, which can move the gradients at and beside Au. In our tests it moved some heavy elements' by next to nothing, and Bi's in Bi₂Se₃ by over half.", "The remaining notes are on the crystal's structure and ground state.", "In an intermetallic compound, boride, carbide or silicide of a transition metal, the gap in r²SCAN can be too wide as well as too narrow."], "structure": {"cell": {"a": 8.878, "b": 4.79, "c": 12.118}, "sites": [["Cs", "4c", 0.1297, 0.25, 0.1231], ["Na", "4c", 0.4987, 0.25, 0.8919], ["Au", "4c", 0.1772, 0.25, 0.8169], ["Au", "4c", 0.2075, 0.25, 0.4129]], "relaxed_in": "r²SCAN", "starting_structure": "a calculated one from the Alexandria database"}, "values": {"sites": {"Cs": {"Vzz_1e21_V_per_m2": -3.82, "asymmetry": 0.01, "isotope": "133Cs", "quadrupole_coupling_size_MHz": 0.317, "highest_NQR_line_MHz": 0.068}, "Na": {"Vzz_1e21_V_per_m2": 0.48, "asymmetry": 0.53, "isotope": "23Na", "quadrupole_coupling_size_MHz": 1.22, "highest_NQR_line_MHz": 0.637}, "Au1": {"Vzz_1e21_V_per_m2": 17.6, "asymmetry": 0.52, "Vzz_axis": "at 90° to its shortest bond (to Au)", "isotope": "197Au", "quadrupole_coupling_size_MHz": 233, "highest_NQR_line_MHz": 122}, "Au2": {"Vzz_1e21_V_per_m2": 19.3, "asymmetry": 0.49, "Vzz_axis": "at 89° to its shortest bond (to Au)", "isotope": "197Au", "quadrupole_coupling_size_MHz": 255, "highest_NQR_line_MHz": 132}}}, "ground_state": {"method": "r²SCAN", "program": "dft", "energy_above_hull_meV_per_atom": 33, "magnetic_order": "none"}, "notes_on_the_results": {"notes": ["By Löwdin's projections in the DFT code, Au1's d orbitals hold 9.83 electrons, and dxy + dx²−y² − (dxz + dyz)/2 − dz² is 0.00, with z along the axis of Vzz; Au2's d orbitals hold 9.84 electrons, and dxy + dx²−y² − (dxz + dyz)/2 − dz² is 0.00, with z along the axis of Vzz. These counts move charge from anions to cations, so they compare only between sites with like neighbours, and to about 0.03 electron. A positive imbalance makes Vzz more positive, but uneven p orbitals, which aren't counted, often outweigh it.", "The gradient at Au1 and Au2 is less sure than the known error says. Those of linear gold(I) were 11 to 38% too small, and those of square-planar gold(III) up to 1.9 mm/s off, most of all where the measured one is near zero."]}, "run_times": {"this_property": ["r²SCAN single point with electric field gradients (16 atoms, 72 k-points): 22 s on 4 vCPUs (Intel Xeon).", "r²SCAN single point (16 atoms, 72 k-points): 74 s on 4 vCPUs (Intel Xeon).", "Together these used 6.4 vCPU-minutes."]}}